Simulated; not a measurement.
{"formula": "Pd4Au5In", "space_group": "P-1", "property": "plasma frequency and Fermi velocity", "method": {"name": "r²SCAN", "program": "The DFT code and BoltzTraP2 26.3.1", "known_error": "In our tests on 28 metals, its plasma frequencies missed the measured ones by 13% in the median and were mostly too high, most of all in the magnets Fe and FeSn, at 1.7 and 2.6 times the measured."}, "notes": ["The sums over the Fermi surface are at 300 K, without spin–orbit coupling. The plasma frequency is Drude's, unscreened. All electrons are taken to have one mean free path λ, which isn't calculated. Correlations that make electrons heavier are left out."], "caution": "Some of these results are doubtful; see the notes after them.", "values": {"plasma_frequency_eV": 5.75, "rms_fermi_velocity_1e5_m_per_s": 8.82, "resistivity_times_mean_free_path_1e-16_ohm_m2": 13.6, "lowest_plasma_frequency_eV": 5.34, "highest_plasma_frequency_eV": 6.41, "resistivity_times_mean_free_path_along_best_axis_1e-16_ohm_m2": 11.4, "resistivity_times_mean_free_path_along_worst_axis_1e-16_ohm_m2": 15.6}, "structure": {"cell": {"a": 4.802, "b": 5.715, "c": 6.569, "alpha": 76.12, "beta": 74.31, "gamma": 77.83}, "sites": [["Pd", "2i", 0.1952, 0.7959, 0.6057], ["Pd", "2i", 0.399, 0.6006, 0.197], ["Au", "1a", 0, 0, 0], ["Au", "2i", 0.2047, 0.3019, 0.5933], ["Au", "2i", 0.4018, 0.0969, 0.2054], ["In", "1c", 0, 0.5, 0]], "relaxed_in": "r²SCAN", "starting_structure": "a calculated one from the Alexandria database"}, "ground_state": {"method": "r²SCAN", "program": "dft", "energy_above_hull_meV_per_atom": 15, "magnetic_order": "none"}, "notes_on_the_results": {"notes": ["The plasma frequency is 6.41 eV at 23° from [110], 5.44 at 20° from [1−10] and 5.34 at 20° from c, with a root mean square of 5.75. On their own k-mesh, these sums have 0.27 states per eV and atom at the Fermi level.", "The resistivity times λ is 11.4 × 10⁻¹⁶ Ω m² at 19° from [110], 14.6 at 5° from [1−10] and 15.6 at 3° from c, with a harmonic mean of 13.6.", "A check of the slopes at some points suggests that the interpolation makes the plasma frequency about 4% too low."]}, "run_times": {"this_property": ["r²SCAN single point with band energies, 27 runs (10 atoms, 270 k-points): from 17 s (bands at 212 k-points) to 39 s (bands at 970 k-points) on 16 vCPUs (AMD EPYC), summing to 14 min.", "BoltzTraP2, band interpolation and Boltzmann transport, 3 runs (10 atoms): from 10 s (5 bands, 212 irreducible k-points) to 13 s (6 bands, 1,682 irreducible k-points) on 4 vCPUs (AMD EPYC), summing to 33 s.", "BoltzTraP2, band interpolation and Boltzmann transport, 2 runs (10 atoms, 6 bands): 52 s (4,762 irreducible k-points) and 9.7 min (13,573 irreducible k-points) on 32 vCPUs.", "Together these used 9.3 vCPU-hours."]}}